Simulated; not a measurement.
{"formula": "Sr3Mg4Au4", "space_group": "Immm", "property": "relaxed structure and formation energy", "method": {"name": "r²SCAN", "program": "our DFT code", "known_error": "On alloys and other crystals with few anions or none in our tests, it missed measured formation enthalpies by 0.05 eV per atom and volumes by 1.5% on average. Its competing phases and elements may have used any of our builds. Put on one zero, their energies agreed within 0.13 meV per atom in nine of ten, but about one magnetic run in fifty ended in another state."}, "notes": ["A learned potential took the relaxation's first steps, and DFT finished it. No distortion of lower symmetry was looked for, except any that an order of spins or orbitals brings, so the crystal may be unstable against one.", "The values with spin–orbit coupling rest on a further run, with no atom moved. All the others leave it out. In our tests on six compounds, our DFT code and VASP differed by 0.01 eV per atom on average in the coupling's effect on the formation energy.", "The hull is built from a list of measured and predicted phases of these elements, in the same method. Most of those were relaxed by a learned potential and then loosely by DFT, which in a few left the potential's cell as it was.", "In our tests the cohesive energies of 22 transition metals missed by 0.4 eV per atom on average, and a compound carries its elements' errors in proportion.", "The states at the Fermi level are averaged over about 0.1 eV.", "A label such as Sr1 counts that element's sites, in the structure's order.", "The formation energy is relative to fcc Sr (ferromagnetic in r²SCAN, unlike the real metal; the moments lower that metal by about 8 meV per Sr atom), hcp Mg and fcc Au.", "Our list of phases has no other structure of this formula, so none was compared."], "structure": {"cell": {"a": 4.369, "b": 8.229, "c": 15.312}, "sites": [["Sr", "2a", 0, 0, 0], ["Sr", "4j", 0.5, 0, 0.3824], ["Mg", "8l", 0, 0.3084, 0.3223], ["Au", "4h", 0, 0.2035, 0.5], ["Au", "4i", 0, 0, 0.2254]], "relaxed_in": "r²SCAN", "before_relaxation": {"source": "a calculated one from the Alexandria database", "space_group": "Immm", "cell": {"a": 4.329, "b": 8.385, "c": 15.509}, "sites": [["Sr", "2a", 0, 0, 0], ["Sr", "4j", 0.5, 0, 0.3823], ["Mg", "8l", 0, 0.3079, 0.324], ["Au", "4h", 0, 0.2039, 0.5], ["Au", "4i", 0, 0, 0.2253]]}}, "values": {"formation_energy_eV_per_atom": -0.643, "energy_above_hull_meV_per_atom": 3, "cohesive_energy_eV_per_atom": 3.0, "band_gap_eV": 0.0, "states_at_fermi_level_per_eV_per_atom": 0.42, "unenhanced_sommerfeld_coefficient_mJ_per_K2_per_mol_of_atoms": 1.0, "density_g_per_cm3": 6.93, "volume_Å3_per_atom": 25.02, "magnetic_order": "none", "formation_energy_with_spin_orbit_eV_per_atom": -0.655, "band_gap_with_spin_orbit_eV": 0.0, "states_at_fermi_level_with_spin_orbit_per_eV_per_atom": 0.46, "dimensions_of_bonding": 3, "is_polar": false, "nearest_neighbours_Å": {"Mg–Au": 2.79, "Sr–Au": 3.25}, "neighbours": {"Sr1": "6 Au (4 at 3.28 and 2 at 3.45 Å) and 8 Mg at 3.83 Å", "Sr2": "6 Au (2 at 3.25 and 4 at 3.29 Å), 6 Mg (4 at 3.47 and 2 at 3.51 Å) and 1 Sr at 3.60 Å", "Mg": "4 Au (2 at 2.79, 1 at 2.85 and 1 at 2.94 Å), 3 Mg (1 at 3.15 and 2 at 3.26 Å) and 5 Sr (2 at 3.47, 1 at 3.51 and 2 at 3.83 Å)", "Au1": "2 Mg at 2.85 Å (145° apart), 6 Sr (2 at 3.28 and 4 at 3.29 Å) and 1 Au at 3.35 Å", "Au2": "6 Mg (4 at 2.79 and 2 at 2.94 Å) and 3 Sr (2 at 3.25 and 1 at 3.45 Å)"}, "lowest_mixture_of_other_formulas": [{"formula": "SrMgAu", "space_group": "Pnma", "share_of_atoms": 0.545, "formation_energy_eV_per_atom": -0.631, "structure_is_from": "OQMD"}, {"formula": "SrMg2Au2", "space_group": "I4/mmm", "share_of_atoms": 0.455, "formation_energy_eV_per_atom": -0.664, "structure_is_from": "OQMD"}], "energy_above_that_mixture_meV_per_atom": 3}, "notes_on_the_results": {"notes": ["The relaxed crystal is itself among the listed phases, one from Alexandria.", "No lower state came from starting with parallel spins."]}, "run_times": {"relaxation_and_ground_state": ["The learned potential PET-MAD, first guess at the structure, which DFT may not use (11 atoms): 14 s on 4 vCPUs (Intel Xeon).", "Our DFT code, r²SCAN single point, 4 runs (11 atoms): from 9 s (135 k-points, light settings) to 21 s (135 k-points, spin-polarised, light settings) on 4 vCPUs (AMD EPYC), summing to 66 s.", "Our DFT code, r²SCAN single point (11 atoms, 384 k-points): 10 s on 16 vCPUs (AMD EPYC).", "Our DFT code, r²SCAN relaxation, 2 runs (11 atoms, 4 steps): 10 s (135 k-points) and 17 s (384 k-points) on 16 vCPUs (AMD EPYC).", "Our DFT code, r²SCAN single point with band energies (11 atoms, 192 k-points, bands at 176 k-points): 21 s on 16 vCPUs (AMD EPYC).", "Our DFT code, r²SCAN single point with density of states (11 atoms, 80 k-points, 640-point k-mesh for the density of states): 10 s on 16 vCPUs (AMD EPYC).", "Our DFT code, r²SCAN+SOC single point with density of states (11 atoms, 80 k-points, 640-point k-mesh for the density of states): 26 s on 16 vCPUs (AMD EPYC).", "Together these used 30 vCPU-minutes."]}}